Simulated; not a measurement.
{"formula": "PbVO3", "space_group": "Pm-3m", "property": "optical response and colour of a metal", "method": {"name": "r²SCAN+U (U = 1 eV on V)", "program": "dft", "known_error": "In our tests on 21 metals, its reflectance near 633 nm missed the measured one by 4 percentage points in the median, but by 19 to 28 in copper, TiN and AuAl₂, and in an earlier test by 38 in VN."}, "notes": ["The spectrum is that of independent particles, without local fields or spin–orbit coupling. The free electrons' damping isn't calculated, but taken as 0.1 eV. The transitions between bands are smeared by 0.1 eV, and their lifetimes, which would smooth peaks and dips, are left out.", "A reflectance is a flat surface's at normal incidence, and the colour is that of its mirror reflection in daylight. They and ε are means over polarisations. The film is free-standing and has that mean ε, and the sunlight is AM1.5G. The sphere is far smaller than the wavelength, and a value for a range is a mean over photon energy. The dip is the lowest clear local minimum from 390 to 750 nm, and its place is only rough.", "These are the figures of the magnetic order that is given, and can change much with that order. The plasma energy and colour can be far off if the moments are false.", "The lowest plasmon is taken as the first energy at which ε₁ rises through zero with an ε₂ under 2, or under 5 if that zero is sharp. The strongest peak of energy loss can lie far higher.", "The remaining notes are on the crystal's structure and ground state.", "A real form can lie above another if it is made at high pressure or temperature. DFT can also misrank two forms, as r²SCAN puts rutile above anatase, and hcp Co above bcc.", "r²SCAN+U can choose the wrong magnetic order, or give one to a crystal that really has none.", "A U can give moments to a compound with one d electron that really has none, as it does the metal SrVO₃, and VO₂, whose ions really pair."], "caution": "The crystal's structure or ground state is in some doubt; see the notes after the results.", "values": {"unscreened_plasma_energy_of_free_electrons_eV": 3.16, "lowest_plasmon_eV": 1.17, "interband_onset_eV": null, "width_of_clear_window_above_plasmon_eV": 0.68, "reflectance_percent": {"450 nm": 27, "550 nm": 24, "633 nm": 22, "650 nm": 21}, "permittivity_at_633_nm": {"ε1": 7.4, "ε2": 1.6}, "dip_in_reflectance": {"wavelength_nm": 400, "reflectance_percent": 18}, "interband_ε2": {"0.5 eV": 3.3, "0.75 eV": 1.0, "1 eV": 0.33, "1.25 eV": 0.11, "1.5 eV": 0.06, "2 eV": 1.7, "3 eV": 3.9, "5 eV": 8.4}, "colour_CIELAB": {"L*": 57, "a*": -5, "b*": -3, "C*": 6}, "sunlight_absorbed_by_an_opaque_piece_percent": 69, "daylight_through_a_10_nm_film_percent": 68, "absorption_of_a_small_sphere_in_water_um2_per_um3": {"400 to 700 nm": 7.8, "700 to 1350 nm": 13}, "mean_interband_ε2_from_800_to_2500_nm": 0.68}, "structure": {"cell": {"a": 3.877}, "sites": [["Pb", "1a", 0, 0, 0], ["V", "1b", 0.5, 0.5, 0.5], ["O", "3c", 0, 0.5, 0.5]], "relaxed_in": "r²SCAN+U (U = 1 eV on V)", "starting_structure": "a calculated one from the Materials Project"}, "ground_state": {"method": "r²SCAN+U", "program": "dft", "energy_above_hull_meV_per_atom": 90, "magnetic_order": "ferromagnetic"}, "notes_on_the_results": {"notes": ["With the transitions between bands, the lowest plasmon lies at 1.17 eV, where the mean ε₁ rises through zero and ε₂, with the free electrons' part, is 0.78.", "Up to 8 eV, the mean ε₂ of the transitions between bands has local peaks of 5.6 at 2.6 eV, 9.0 at 4.9 eV, 9.5 at 6.1 eV and 9.1 at 7.2 eV. It is already over 1 at 0.3 eV, the lowest energy that is looked at, so no onset is given. But it falls under 1 higher up. Counting only energies below 5 eV, it stays there longest from 0.76 eV, and that stretch ends at 1.85 eV. It stays under 1 from the plasmon up to 1.85 eV, which is a clear window of 0.68 eV.", "Between 0.5 and 5 eV, a small sphere of it in water absorbs with its most prominent peak at 1.00 eV, where its cross-section for each volume is 78 μm² per μm³ and ε is −3.3 + 1.3i. The sphere's plasmon needs ε₁ near −3.5 and a small ε₂.", "The remaining notes are on the crystal's structure and ground state.", "Another structure of this formula, a measured one (COD 4000425) in space group P4mm, lies 75 meV per atom below the crystal.", "The V ions lie on a symmetry axis and, by a rough count from the net moment, may have their d level partly filled, and no run started from a Jahn–Teller distortion that alternates from ion to ion. So r²SCAN+U could have missed a gap that needs such a distortion, or an order of the orbitals or charges.", "The crystal comes out as a metal with its U, which suits insulators: a U favours moments, and an order of charges or orbitals that would open a gap can be missed."]}, "run_times": {"this_property": ["r²SCAN+U single point with independent-particle optics (5 atoms, 2,048 k-points, 50 bands, k·p interpolation between the k-points, spin-polarised): 36 s on 4 vCPUs (AMD EPYC)."]}}